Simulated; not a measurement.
{"formula": "SrRhAs", "space_group": "I4_1md", "property": "relaxed structure and formation energy", "method": {"name": "r²SCAN", "program": "dft", "known_error": "On compounds other than oxides and halides in our tests, it missed measured formation enthalpies by 0.06 eV per atom and volumes by 1.6% on average. Its competing phases and elements may have used any of our builds. Put on one zero, their energies agreed within 0.13 meV per atom in nine of ten, but about one magnetic run in fifty ended in another state."}, "notes": ["A learned potential took the relaxation's first steps, and DFT finished it. No distortion of lower symmetry was looked for, except any that an order of spins or orbitals brings, so the crystal may be unstable against one.", "The hull is built from a list of measured and predicted phases of these elements, in the same method. Most of those were relaxed by a learned potential and then loosely by DFT, which in a few left the potential's cell as it was.", "In our tests the cohesive energies of 22 transition metals missed by 0.4 eV per atom on average, and a compound carries its elements' errors in proportion.", "The states at the Fermi level are averaged over about 0.1 eV.", "The formation energy is relative to fcc Sr (ferromagnetic in r²SCAN, unlike the real metal; the moments lower that metal by about 8 meV per Sr atom), fcc Rh and black As (not its usual form)."], "structure": {"cell": {"a": 4.392, "c": 14.107}, "sites": [["Sr", "4a", 0, 0, 0], ["Rh", "4a", 0, 0, 0.4119], ["As", "4a", 0, 0, 0.5825]], "relaxed_in": "r²SCAN", "before_relaxation": {"source": "a calculated one from the Alexandria database", "space_group": "I4_1md", "cell": {"a": 4.423, "c": 14.214}, "sites": [["Sr", "4a", 0, 0, 0], ["Rh", "4a", 0, 0, 0.4122], ["As", "4a", 0, 0, 0.583]]}}, "values": {"formation_energy_eV_per_atom": -0.954, "energy_above_hull_meV_per_atom": 45, "cohesive_energy_eV_per_atom": 4.32, "band_gap_eV": 0.0, "states_at_fermi_level_per_eV_per_atom": 0.56, "unenhanced_sommerfeld_coefficient_mJ_per_K2_per_mol_of_atoms": 1.31, "density_g_per_cm3": 6.48, "volume_Å3_per_atom": 22.67, "magnetic_order": "none", "dimensions_of_bonding": 3, "is_polar": true, "nearest_neighbours_Å": {"Rh–As": 2.41, "Sr–Rh": 3.17}, "neighbours": {"Sr": "6 Rh (2 at 3.17 and 4 at 3.34 Å) and 6 As (2 at 3.23 and 4 at 3.32 Å) [SrAs₆ trigonal prism]", "Rh": "3 As (1 at 2.41 and 2 at 2.47 Å) and 6 Sr (2 at 3.17 and 4 at 3.34 Å) [RhAs₃ trigonal plane]", "As": "3 Rh (1 at 2.41 and 2 at 2.47 Å) and 6 Sr (2 at 3.23 and 4 at 3.32 Å)"}, "lowest_mixture_of_other_formulas": [{"formula": "SrRh3As2", "space_group": "C2/m", "share_of_atoms": 0.5, "formation_energy_eV_per_atom": -0.777, "structure_is_from": "Alexandria"}, {"formula": "Sr3As2", "space_group": "Pnma", "share_of_atoms": 0.417, "formation_energy_eV_per_atom": -1.347, "structure_is_by_analogy": true}, {"formula": "Rh", "share_of_atoms": 0.083}], "energy_above_that_mixture_meV_per_atom": -4}, "notes_on_the_results": {"notes": ["Through its 6 As, Sr shares faces with 2 Sr, edges with 6 Sr and 6 Rh, and corners with 12 Sr (Sr–As–Sr 135 to 139°) and 6 Rh. Through its 3 As, Rh shares edges with 6 Sr, and corners with 6 Sr and 6 Rh (Rh–As–Rh 117 to 126°).", "The crystal lies 45 meV per atom above another structure of this formula, one from OQMD in space group P2_13. That structure has a formation energy of −0.998 eV per atom and 23.2 Å³ per atom, and is listed with 12 atoms in its primitive cell. On its own mesh of k-points, that structure's gap is zero in r²SCAN.", "No lower state came from starting with parallel or opposed spins."]}, "run_times": {"relaxation_and_ground_state": ["The learned potential PET-MAD, first guess at the structure, which DFT may not use (6 atoms): 11 s on 4 vCPUs (AMD EPYC).", "r²SCAN single point, 8 runs (6 atoms): from 9 s (243 k-points, light settings) to 26 s (243 k-points, spin-polarised, light settings) on 4 vCPUs (Intel Xeon), summing to 2.4 min.", "r²SCAN single point, 2 runs (spin-polarised, light settings): 10 s (12 atoms, 128 k-points) and 32 s (24 atoms, 64 k-points) on 16 vCPUs (Intel Xeon).", "r²SCAN relaxation (6 atoms, 288 k-points, 4 steps): 21 s on 4 vCPUs (Intel Xeon).", "r²SCAN single point with band energies (6 atoms, 400 k-points, bands at 172 k-points): 50 s on 4 vCPUs (Intel Xeon).", "Together these used 26 vCPU-minutes."]}}